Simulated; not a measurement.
{"formula": "TiFe4P2", "space_group": "P4_2/mnm", "property": "magnetic ground state among collinear orders", "method": {"name": "r²SCAN", "program": "dft", "known_error": "On metals of V to Ni other than oxides and halides in our tests, it told rightly whether a magnet has a net moment or is an antiferromagnet in 82 of 96, made strong magnets' net moments 14% too large on average, and gave moments to 13 of 22 that have no magnetic order. Its competing phases and elements may have used any of our builds. Put on one zero, their energies agreed within 0.13 meV per atom in nine of ten, but about one magnetic run in fifty ended in another state."}, "notes": ["The moments are spins alone, and a site's is that within a sphere whose radius is about 0.4 of its atom's shortest bond.", "Moments that are too large can reverse the polarisation's sign, as they do in iron.", "r²SCAN puts the magnetic metals Cr, Fe and Co too low in energy beside many of their compounds, so one that has been made can seem unstable, most of all where that element is among its competing phases.", "In our tests r²SCAN made most magnetic metals' net moments too large, a few by over half. A weak moment can be several times too large, and even a large one may not be real."], "caution": "Some of these results are doubtful; see the notes after them.", "values": {"magnetic_order": "ferromagnetic", "kind_of_order_is_decided_in_this_method": true, "net_moment_μB_per_formula_unit": 9.13, "magnetisation_T": 1.24, "site_moments_μB": {"Ti": -0.12, "Fe": 2.39, "P": -0.04}, "spin_polarisation_at_fermi_level_percent": -28, "list_of_orders": [{"order": "parallel spins", "energy_meV_per_magnetic_atom": 0}, {"order": "spins opposed in none of the Fe–Fe pairs at 2.43 Å, half at 2.54 Å and none at 2.56 Å", "energy_meV_per_magnetic_atom": 66}, {"order": "spins opposed in none of the Fe–Fe pairs at 2.43 Å, half at 2.54 Å and all at 2.56 Å", "energy_meV_per_magnetic_atom": 76}, {"order": "spins opposed in 1/4 of the Fe–Fe pairs at 2.43 Å, 1/4 at 2.54 Å and 1/4 at 2.56 Å", "energy_meV_per_magnetic_atom": 79}, {"order": "spins opposed in all of the Fe–Fe pairs at 2.43 Å, none at 2.54 Å and none at 2.56 Å", "energy_meV_per_magnetic_atom": 129}]}, "structure": {"cell": {"a": 6.938, "c": 3.568}, "sites": [["Ti", "2a", 0, 0, 0], ["Fe", "8i", 0.1601, 0.5922, 0], ["P", "4f", 0.296, 0.296, 0]], "relaxed_in": "r²SCAN", "starting_structure": "a calculated one from the Alexandria database"}, "ground_state": {"method": "r²SCAN", "program": "dft", "energy_above_hull_meV_per_atom": 96}, "notes_on_the_results": {"notes": ["By their coarse meshes of k-points, the list's energies can be several meV off.", "The polarisation is averaged over about 0.1 eV, and is negative since it favours the minority spin.", "This is the lowest state found from 18 collinear starts. The list's distances and energies, per Fe, are from rougher runs with fewer k-points, on the structure relaxed from parallel spins. With the two compared states relaxed and with the full k-points, the best other state lies 51 meV per Fe higher. The list leaves out further states, from +84 up."]}}